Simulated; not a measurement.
{"formula": "Y2MgIr2", "space_group": "Immm", "property": "optical response and colour of a metal", "method": {"name": "r²SCAN", "program": "dft", "known_error": "In our tests on 21 metals, its reflectance near 633 nm missed the measured one by 4 percentage points in the median, but by 19 to 28 in copper, TiN and AuAl₂, and in an earlier test by 38 in VN."}, "notes": ["The spectrum is that of independent particles, without local fields or spin–orbit coupling. The free electrons' damping isn't calculated, but taken as 0.1 eV. The transitions between bands are smeared by 0.1 eV, and their lifetimes, which would smooth peaks and dips, are left out.", "A reflectance is a flat surface's at normal incidence, and the colour is that of its mirror reflection in daylight. They and ε are means over polarisations. The film is free-standing and has that mean ε, and the sunlight is AM1.5G. The sphere is far smaller than the wavelength, and a value for a range is a mean over photon energy. The dip is the lowest clear local minimum from 390 to 750 nm, and its place is only rough.", "The lowest plasmon is taken as the first energy at which ε₁ rises through zero with an ε₂ under 2, or under 5 if that zero is sharp. The strongest peak of energy loss can lie far higher. Over 8 eV ε₁ often grazes zero, so the plasmon can be many eV wide, and another zero could have counted. Its energy hasn't been tested against measurement."], "structure": {"cell": {"a": 4.253, "b": 5.917, "c": 8.297}, "sites": [["Y", "4i", 0, 0, 0.2954], ["Mg", "2b", 0, 0.5, 0.5], ["Ir", "4g", 0, 0.2776, 0]], "relaxed_in": "r²SCAN", "starting_structure": "a calculated one from the Alexandria database"}, "values": {"unscreened_plasma_energy_of_free_electrons_eV": 3.7, "least_unscreened_plasma_energy_over_polarisations_eV": 3.1, "polarisation_of_plasmon_and_onset": "along a", "lowest_plasmon_eV": 12.21, "interband_onset_eV": null, "reflectance_percent": {"450 nm": 44, "550 nm": 46, "633 nm": 51, "650 nm": 52}, "permittivity_at_633_nm": {"ε1": 0.04, "ε2": 16}, "dip_in_reflectance": {"wavelength_nm": 470, "reflectance_percent": 44}, "interband_ε2": {"0.5 eV": 33, "0.75 eV": 38, "1 eV": 28, "1.25 eV": 21, "1.5 eV": 20, "2 eV": 15, "3 eV": 15, "5 eV": 6.4}, "colour_CIELAB": {"L*": 74, "a*": 2, "b*": 2, "C*": 3}, "sunlight_absorbed_by_an_opaque_piece_percent": 47, "daylight_through_a_10_nm_film_percent": 32, "width_of_hyperbolic_range_eV": 0.0, "absorption_of_a_small_sphere_in_water_um2_per_um3": {"400 to 700 nm": 15, "700 to 1350 nm": 6.1}, "mean_interband_ε2_from_800_to_2500_nm": 28}, "ground_state": {"method": "r²SCAN", "program": "dft", "energy_above_hull_meV_per_atom": 0, "magnetic_order": "none"}, "notes_on_the_results": {"notes": ["The free electrons' plasma energy is 3.70 eV (4.3 along a, 3.6 along b and 3.1 along c). The plasmon is given for light polarised along a, where the crystal conducts best. That polarisation's ε₁ first rises through zero at 2.59 eV, but with an ε₂ of 9.1 that is too damped to count as a plasmon. The lowest zero that is sharp, or has little loss, is the plasmon at 12.21 eV.", "For light polarised along a, the ε₂ of the transitions between bands is already over 1 at 0.3 eV, the lowest energy that is looked at, so no onset is given. A clear window, in which it stays under 1 just above the plasmon, is looked for only where the plasmon lies under 5 eV.", "At 633 nm, by axis, ε is −5.8 + 16i along a, 2.3 + 17i along b and 3.6 + 14i along c. Depending on the polarisation, it reflects 59% along a, 48% along b and 45% along c, a contrast of 14 points.", "The absorption of a small sphere of it in water has no strong, clear peak between 0.5 and 5 eV, but rises to 80 μm² per μm³ by 5 eV. The sphere's plasmon needs ε₁ near −3.5 and a small ε₂.", "From 0.56 eV to 2.59 eV, ε₁ is negative for one polarisation and positive for another, and that is the widest of several such stretches. But to count as hyperbolic it has to be larger in size than ε₂ in both, and no such range is 0.05 eV wide. Within that stretch it comes nearest at 0.68 eV, where ε is −21 + 51i along a, 13 + 32i along b and 6.3 + 32i along c."]}, "run_times": {"this_property": ["r²SCAN single point with independent-particle optics (5 atoms, 600 k-points, 51 empty bands): 5.8 min on 4 vCPUs (AMD EPYC)."]}}